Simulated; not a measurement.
{"formula": "Ni7Cu", "space_group": "Fm-3m", "property": "plasma frequency and Fermi velocity", "method": {"name": "r²SCAN", "program": "The DFT code and BoltzTraP2 26.3.1", "known_error": "In our tests on 28 metals, its plasma frequencies missed the measured ones by 13% in the median and were mostly too high, most of all in the magnets Fe and FeSn, at 1.7 and 2.6 times the measured."}, "notes": ["BoltzTraP2 interpolated the bands from 511 irreducible k-points. The sums over the Fermi surface are at 300 K, without spin–orbit coupling. The plasma frequency is Drude's, unscreened. All electrons are taken to have one mean free path λ, which isn't calculated. Correlations that make electrons heavier are left out.", "These are the figures of the magnetic order that is given, and can change much with that order.", "The remaining notes are on the crystal's structure and ground state.", "r²SCAN can give a metal moments that are too large, or that the real one lacks, and can choose the wrong order."], "values": {"plasma_frequency_eV": 6.57, "rms_fermi_velocity_1e5_m_per_s": 3.98, "resistivity_times_mean_free_path_1e-16_ohm_m2": 5.8, "spin_polarisation_of_current_percent": 39}, "structure": {"cell": {"a": 6.974}, "sites": [["Ni", "4a", 0, 0, 0], ["Ni", "24d", 0, 0.25, 0.25], ["Cu", "4b", 0.5, 0.5, 0.5]], "relaxed_in": "r²SCAN", "starting_structure": "a calculated one from the Alexandria database"}, "ground_state": {"method": "r²SCAN", "program": "dft", "energy_above_hull_meV_per_atom": 28, "magnetic_order": "ferromagnetic"}, "notes_on_the_results": {"notes": ["The mean plasma frequency is 5.48 eV for the majority spin and 3.63 eV for the minority spin, which add in squares. In these sums the two spins have 0.15 and 0.96 states per eV and atom, with root-mean-square velocities of 9.04 and 2.36 × 10⁵ m/s. With one relaxation time, the current's spin polarisation is 39%, in favour of the majority spin."]}, "run_times": {"this_property": ["r²SCAN single point with band energies, 2 runs (8 atoms, 1,024 k-points, spin-polarised): 16 s (bands at 45 k-points) and 20 s (bands at 84 k-points) on 4 vCPUs (AMD EPYC).", "r²SCAN single point with band energies, 6 runs (8 atoms, 1,024 k-points, spin-polarised): from 12 s (bands at 320 k-points) to 22 s (bands at 255 k-points) on 16 vCPUs (AMD EPYC), summing to 99 s.", "BoltzTraP2, band interpolation and Boltzmann transport, 4 runs (8 atoms): from 33 s (20 bands, 45 irreducible k-points) to 43 s (21 bands, 220 irreducible k-points) on 4 vCPUs (AMD EPYC), summing to 2.6 min.", "Together these used 39 vCPU-minutes."]}}